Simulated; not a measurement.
{"material": "amorphous Ge₁₆Sb₁₃Se₇₁", "nominal_atomic_percent": {"Ge": 16.0, "Sb": 13.0, "Se": 71.0}, "how_its_cells_were_made": "A learned potential (a NEP) cooled 6 melts of about 100 atoms (starting temperature 1200 K) at 0.7 K/ps, under 0.3 GPa, and another, PET-MAD, annealed them. VASP, in r²SCAN+rVV10 without spin, then relaxed each glass's atoms and volume at 0 K. The melts were cooled under a load, which was chosen to bring six trial glasses near their measured densities. So fast a quench leaves more disorder than a real glass has, and the composition may really crystallise or unmix.", "cell": "Number 5 of 6. One cell's values scatter about the glass's.", "atoms_in_the_cell": {"Ge": 16, "Sb": 12, "Se": 69}, "structure": {"method": "A learned potential's quench, last relaxed in r²SCAN+rVV10 by our DFT code.", "cubic_cell_side_angstrom": 14.346, "positions_angstrom": {"Ge": [[6.04, 2.41, 8.56], [4.22, 4.64, 3.58], [9.52, 6.4, 13.28], [1.4, 9.04, 12.98], [1.12, 7.87, 9.65], [14.09, 1.11, 10.18], [11.44, 0.54, 8.0], [6.63, 9.6, 8.13], [3.28, 2.1, 11.25], [11.29, 11.0, 3.41], [10.43, 1.31, 4.57], [1.5, 1.9, 4.44], [0.34, 10.25, 1.68], [6.98, 2.69, 4.9], [2.25, 12.71, 3.71], [12.7, 7.46, 11.81]], "Sb": [[5.47, 13.36, 4.15], [7.64, 7.51, 1.59], [8.93, 3.59, 2.14], [0.49, 4.46, 12.75], [4.85, 9.0, 13.05], [7.84, 6.4, 7.83], [3.59, 3.24, 0.37], [3.33, 9.24, 6.63], [6.7, 11.22, 1.44], [6.92, 14.34, 11.8], [11.84, 9.8, 6.41], [1.03, 5.28, 5.82]], "Se": [[7.19, 6.87, 13.42], [8.21, 3.13, 14.0], [12.96, 6.02, 13.65], [8.5, 11.01, 7.54], [12.39, 9.65, 1.76], [0.47, 14.29, 3.6], [12.03, 2.17, 9.65], [11.52, 5.43, 6.83], [4.51, 10.56, 8.53], [3.62, 2.31, 3.39], [1.48, 10.48, 3.75], [5.76, 1.33, 6.46], [0.68, 10.2, 9.4], [2.96, 3.73, 6.74], [1.78, 1.72, 6.79], [12.98, 13.21, 1.08], [3.87, 13.2, 2.05], [11.48, 12.19, 13.87], [11.98, 6.36, 4.73], [9.97, 9.47, 4.65], [1.03, 10.39, 7.06], [1.4, 4.55, 0.8], [0.65, 12.23, 0.35], [2.95, 10.81, 12.74], [12.64, 11.91, 5.09], [8.29, 13.64, 13.91], [11.03, 2.0, 2.39], [13.53, 8.03, 5.32], [14.07, 0.53, 12.48], [9.07, 12.57, 9.22], [7.28, 4.69, 10.47], [7.23, 8.0, 9.79], [12.28, 12.82, 8.86], [5.71, 12.13, 11.12], [12.35, 1.39, 5.98], [3.46, 12.74, 5.73], [13.45, 6.59, 9.71], [6.72, 8.24, 6.21], [10.42, 14.03, 12.91], [1.42, 2.79, 9.92], [6.86, 10.56, 12.45], [5.09, 5.13, 1.44], [5.07, 9.17, 1.32], [2.66, 7.1, 8.03], [8.23, 2.67, 9.48], [4.1, 4.07, 12.22], [7.03, 1.79, 2.71], [6.12, 4.9, 5.01], [13.03, 2.53, 13.12], [2.69, 6.37, 4.09], [9.24, 13.56, 4.63], [1.31, 8.24, 0.85], [5.27, 0.62, 13.71], [6.57, 11.04, 4.05], [8.82, 9.74, 1.12], [9.9, 12.79, 2.51], [5.31, 4.63, 9.01], [9.18, 3.02, 5.7], [9.03, 0.24, 7.95], [10.16, 6.47, 1.19], [10.38, 7.14, 7.97], [2.22, 7.23, 11.69], [4.67, 0.82, 9.73], [13.59, 9.66, 12.22], [9.78, 4.12, 12.57], [3.02, 0.39, 12.9], [10.38, 7.95, 11.7], [0.16, 13.66, 8.69], [14.3, 3.61, 4.09]]}}, "density": {"method": "The volume that VASP's r²SCAN+rVV10 gave after the learned potential's quench.", "known_error": "It was about 4% under the measured density in 32 chalcogenide glasses and films.", "g_per_cm3": 4.54}, "thermal_conductivity": {"method": "Calculated by the harmonic theory of Allen and Feldman, in r²SCAN+rVV10 without spin, by our plane-wave PAW DFT code. That relaxed the cell's atoms again at its volume, to 0.003 eV/Å, and found its force constants by perturbation theory, at 300 eV and Γ. They were interpolated to 4×4×4 wavevectors, with the long-ranged forces of the Born charges. A mode's diffusivity sums its couplings to the others by the heat flux, and we gave that sum's delta function a Gaussian's standard deviation of 0.39 meV, which is four spacings of the lower half of the modes. The modes have Bose–Einstein statistics, and the structure is frozen at every temperature. Anharmonicity, the long free paths of sound waves, any electrons' heat and a film's interfaces are left out.", "known_error": "It usually reads low, and it failed its check on changes. For about 35 chalcogenide glasses and films at room temperature, it gave a median of about 0.75 of the measured value, and 0.6 to 1.15 for eight in ten. Most bulk selenides read about 0.7, as did Ge₂Sb₂Te₅, the best-measured film, while one laboratory's films and two Te-rich glasses mostly read high. It followed the changes among bulk Ge–Ga–Se glasses, but among like tellurides it did worse than assuming none. Other temperatures are unchecked, and many such glasses soften or crystallise below 600 K.", "at_300_k_w_per_m_k": 0.147, "along_x_y_and_z_at_300_k_w_per_m_k": [0.177, 0.128, 0.136], "by_temperature_w_per_m_k": {"100 K": 0.132, "150 K": 0.14, "200 K": 0.144, "250 K": 0.146, "300 K": 0.147, "400 K": 0.148, "500 K": 0.148, "600 K": 0.149}}, "dielectric_response": {"method": "Perturbation theory in r²SCAN+rVV10 by our DFT code, on one shifted k-point, with the ions' part from the harmonic modes at Γ. One soft mode can dominate that part in a cell.", "known_error": "These weren't checked against measurements, and defect levels in a quenched cell's gap can inflate them. In 99 chalcogenide cells the electronic constant was a median 6% above that of a method in VASP, and the static one 9%.", "electronic_dielectric_constant": 7.48, "static_dielectric_constant": 11.0, "mean_born_charges_e": {"Ge": 2.49, "Sb": 2.66, "Se": -1.04}}, "run_times": ["r²SCAN+rVV10 relaxation, perturbation theory with a field and Allen–Feldman sums in our DFT code (97 atoms): 1,207 s on 16 vCPUs (AMD EPYC)."]}